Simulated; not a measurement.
{"formula": "AgGeIrO6", "space_group": "C2/c", "property": "altermagnetism and spin splitting", "method": {"name": "r²SCAN", "program": "dft", "known_error": "Its classing of a given order agreed with a second analysis for all 137 antiferromagnets in our tests, so it is as sure as the calculated order and structure."}, "notes": ["These values belong to the calculated collinear order, which may well not be the real one, and another order would have others.", "The values leave out spin–orbit coupling.", "The remaining notes are on the crystal's structure and ground state.", "Without a U, r²SCAN can turn an insulating oxide or halide with moments into a metal.", "The magnetic orders were compared without spin–orbit coupling, which is strong on Ir, and can change which is lowest.", "r²SCAN can give a metal moments that are too large, or that the real one lacks, and can choose the wrong order."], "values": {"is_altermagnet": false, "largest_spin_moment_within_a_sphere_μB": 0.83}, "structure": {"cell": {"a": 5.021, "b": 8.823, "c": 9.35, "beta": 92.13}, "sites": [["Ag", "4a", 0, 0, 0], ["Ge", "4e", 0, 0.3173, 0.25], ["Ir", "4e", 0, 0.6509, 0.25], ["O", "8f", 0.1387, 0.4832, 0.3615], ["O", "8f", 0.1899, 0.1709, 0.3639], ["O", "8f", 0.1967, 0.2014, 0.8591]], "relaxed_in": "r²SCAN", "starting_structure": "a calculated one from the Alexandria database"}, "ground_state": {"method": "r²SCAN", "program": "dft", "energy_above_hull_meV_per_atom": 90, "magnetic_order": "antiferromagnetic"}, "notes_on_the_results": {"notes": ["In the calculated order, spins are parallel out to 5.02 Å, and opposed in all of the Ir–Ir pairs at 5.08 Å and in none at 5.38 Å. The real crystal's pattern can be another.", "It isn't an altermagnet, since a translation takes one spin's atoms to the other's, which makes the two spins' bands the same at every k-point. None of the orders that were searched is one.", "The remaining notes are on the crystal's structure and ground state.", "The crystal's relaxation began in space group P-31c with 18 atoms in the primitive cell, and didn't keep that symmetry.", "Spin–orbit coupling takes the ground state's density of states at the Fermi level from 0.11 to 0.15 per eV per atom."]}}